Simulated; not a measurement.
{"formula": "Ti5Mn4Ir", "space_group": "P4/mmm", "property": "magnetic moments under pressure", "method": {"name": "r²SCAN, from cells of slightly less and more volume with the shape and atoms relaxed, at 0 K", "program": "dft", "known_error": "In our tests of r²SCAN on three strongly magnetic metals, the net moment's fall with pressure was within 12% of the measured one in two of them, but three times too small in YFe₂, and in 29 crystals whose d ln m/d ln V was 1 or more, another meta-GGA found no magnetic order in half, and typically differed by a factor of two in the rest."}, "notes": ["The values leave out spin–orbit coupling.", "The remaining notes are on the crystal's structure and ground state.", "r²SCAN can give a metal moments that are too large, or that the real one lacks, and can choose the wrong order."], "caution": "The crystal's structure or ground state is in some doubt; see the notes after the results.", "values": {"log_moment_slope_with_log_volume": 5.02, "hydrostatic_bulk_modulus_GPa": 129}, "structure": {"cell": {"a": 3.011, "c": 15.172}, "sites": [["Ti", "1a", 0, 0, 0], ["Ti", "2g", 0, 0, 0.2035], ["Ti", "2g", 0, 0, 0.3926], ["Mn", "2h", 0.5, 0.5, 0.0994], ["Mn", "2h", 0.5, 0.5, 0.2992], ["Ir", "1d", 0.5, 0.5, 0.5]], "relaxed_in": "r²SCAN", "starting_structure": "a calculated one from the Alexandria database"}, "ground_state": {"method": "r²SCAN", "program": "dft", "energy_above_hull_meV_per_atom": 16, "magnetic_order": "antiferromagnetic", "kind_of_order_is_decided_in_this_method": false}, "notes_on_the_results": {"notes": ["With 2% less and more volume (steps of 0.02 in ln V), and the shape and atoms relaxed, in the same magnetic order, the pressure changes by +2.80 and −2.37 GPa, which is a bulk modulus of 129 GPa. Each 1% of volume changes a by 0.31% and c by 0.37%.", "The integral of the spin density's size, which is 0.93 μB per atom, changes by −9.97% when squeezed and by +10.11% when stretched, so d ln m/d ln V is 5.02.", "The remaining notes are on the crystal's structure and ground state.", "The magnetic order is undecided, since the lowest states are too close to rank with confidence."]}, "run_times": {"this_property": ["r²SCAN relaxation in a fixed cell, 5 runs (20 atoms, 324 k-points, spin-polarised): from 56 s (3 steps) to 2.6 min (4 steps) on 16 vCPUs, summing to 7.7 min."]}}